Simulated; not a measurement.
{"formula": "Cu2CdGeS4", "space_group": "Pmn2_1", "property": "point defect", "of": {"defect": "Al on Ge's site"}, "method": {"name": "HSE06 supercell at one k-point, with the atoms held where r²SCAN left them after a search in PBEsol, and corrected for its size", "program": "VASP 6.6.1, with our DFT code for the band gap and the permittivities, and pydefect 0.10.1 for the correction", "known_error": "Only two deep acceptors' levels were checked, which were 0.06 and 0.13 eV deeper than measured."}, "notes": ["Charges from +1 to −1 were calculated, in a supercell of 64 atoms whose images lie 11.9 Å apart. There, at one mean-value k-point, away from Γ, VASP relaxed six defect structures with PBEsol, and then, with r²SCAN, the best at each charge that the defect held. A relaxation stops, often at its first step in the second functional, once it is predicted to gain under 4 meV more in the first or 8 meV in the second, and that gain is counted. One that runs out of steps may have up to 50 meV left. The size correction (after Kumagai and Oba) uses a static permittivity of 9.8 to 10.7 by axis.", "Only the nearest neighbours are listed, so longer bonds may be left out.", "A shallow level's depth isn't the hybrid's own, since the model takes its mass and permittivity from the study in r²SCAN.", "The remaining notes are on the crystal's structure and ground state.", "r²SCAN puts Cu's and Ag's filled d levels too high, so such a compound's gap is typically 0.6 to 1.1 eV too narrow, and can close."], "caution": "Some of these results are doubtful; see the notes after them.", "structure": {"cell": {"a": 7.698, "b": 6.536, "c": 6.293}, "sites": [["Cu", "4b", 0.2494, 0.172, 0], ["Cd", "2a", 0, 0.3423, 0.498], ["Ge", "2a", 0, 0.6776, 0.9958], ["S", "2a", 0, 0.3451, 0.9027], ["S", "2a", 0, 0.7047, 0.3523], ["S", "4b", 0.2304, 0.8449, 0.863]], "relaxed_in": "r²SCAN", "starting_structure": "a measured one from the Crystallography Open Database"}, "values": {"host_band_gap_eV": 1.67, "stable_charges": [0, -1], "transition_levels": [{"charges": "0/-1", "above_valence_band_eV": 0.09, "below_conduction_band_eV": 1.59, "kind": "shallow acceptor"}]}, "ground_state": {"method": "r²SCAN", "program": "our DFT code", "energy_above_hull_meV_per_atom": 0, "magnetic_order": "none"}, "notes_on_the_results": {"notes": ["VASP then ran HSE06 on two of the defect's structures and on the perfect cell, with the atoms held. Those are the states that were stable in r²SCAN or might become so, and the hybrid hasn't tested any other charge. The valence-band top is the perfect cell's highest level, moved by r²SCAN's step from its k-point to the true top, and the gap of 1.7 eV is HSE06's by our DFT code.", "As the Fermi level rises through the gap, the defect's charge goes from 0 to −1. (0/−1) is shallow: no deeper state of its hole was found, and a hydrogen-like model with a calculated band mass of 0.68 free-electron masses binds it by roughly 0.087 eV. No positive state was found to be stable in the gap.", "Counting from the valence-band top, the study from r²SCAN's energies, in the same gap, has (0/−1) shallow, about 0.087 eV from the valence-band top by a hydrogen-like model.", "At a charge of −1, it has 4 S at 2.24 Å, where Ge had 4 S at 2.25 Å.", "In HSE06 some of the charge is in a band at a charge of 0, so that state is left out.", "These further numbers aren't settled. A state at a charge of 0 isn't counted, since some of the charge is in a band. If it is counted, then by HSE06's own states, at 0 and −1, (0/−1) lies 0.20 eV above the valence-band top. The energy of so spread a hole depends on the cell. At its one k-point, the perfect crystal's highest filled level lies 0.14 eV below the valence-band top, and the hole gains up to 0.10 eV by exchange with itself."]}, "run_times": {"this_property": ["Our DFT code, r²SCAN single point (16 atoms, 36 k-points): 9 s on 4 vCPUs (AMD EPYC).", "Our DFT code, HSE06 single point (16 atoms, 54 k-points): 75 s on 16 vCPUs (AMD EPYC).", "Our DFT code, r²SCAN single point with band energies (16 atoms, 64 k-points, bands at 4 k-points): 14 s on 4 vCPUs (AMD EPYC).", "Our DFT code, r²SCAN DFPT Γ-point phonons, permittivity and Born charges with their ground state (16 atoms, 72 k-points, 504-point k-mesh for the density and further k-points of its own for the field's response): 3.0 min on 16 vCPUs (AMD EPYC).", "pydefect, finite-size charge corrections, 6 runs: 2 to 3 s each on 4 vCPUs, summing to 13 s.", "Its runs, timed or not, include those on the perfect crystal, and the semilocal search for the defect's structures."]}}